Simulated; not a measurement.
{"property": "hyperfine couplings of a paramagnetic defect, as ESR and ENDOR would see them", "host": "diamond", "formula": "C", "defect": "B on a site of C next to S on a site of C", "symbol": "B_C–S_C", "charge": 0, "spin_S": "1/2", "method": "Every coupling is calculated by DFT, and not measured, in the plane-wave PAW program VASP 6.6.1 (a patched build), with the tensors as in Szász, Hornos, Marsman and Gali (Phys. Rev. B 88, 075202). Each is under its method's name: the screened hybrid HSE06; DD-PBE0, an unscreened hybrid with a share of 1/ε∞ = 0.173 of exact exchange (with ε∞ from r²SCAN in our DFT code); the meta-GGA r²SCAN; or the GGA PBEsol. With less exact exchange a trapped carrier tends to spread further. The cell has 216 sites, on r²SCAN's lattice from our DFT code, with the Γ point alone, a cutoff of 400 eV and the PAW files B, C and S_GW. The starting structure and the spin came from an earlier search over sites, shapes and spins, in r²SCAN and HSE06 in our DFT code. HSE06 relaxed it at that spin, aiming at forces under 0.05 eV/Å. Each method was then made self-consistent at that one structure and spin, from HSE06's orbitals. The contact term includes VASP's perturbative term for the core's polarisation at B and C, which VASP finds with a GGA's potential in every method. It leaves out the frozen core's polarisation at S. The calculation is scalar-relativistic, with no spin–orbit coupling, and so has no g shift and no orbital term. It has no vibrations either. Nuclear spins, moments and abundances are from EasySpin's table, after Stone (IAEA INDC(NDS)-0658 and 0650).", "lab_check": "For nuclei other than transition-metal guests' own, the method passed its check against 73 measured couplings of 45 centres: HSE06's median error in a coupling's size was 7%, with 65 within 30%. DD-PBE0's was 7%, r²SCAN's 10% and PBEsol's 19%. HSE06's median error in 16 measured quadrupole couplings' sizes was 8%, and 58 of 71 centres had the point group of their source's model. Signs weren't checked, and many of the measured values were read from abstracts or from others' tables. Another 8 measured centres have no finished calculation.", "known_error": "In tests in HSE06 on a few centres, the largest coupling of the atom with the most spin changed by up to 7% in a cell twice as large (5 centres, in SiC, AlN, Si₃N₄ and HfO₂), by up to 3% with a higher cutoff and finer grids (9 centres), and by under 1% when relaxed further (10). In the first two of those tests, weaker couplings changed by up to 11% and 6%. All of those were at the Γ point. For five more centres in smaller cells of InGaZnO₄, In₂O₃ and ZnO, three of them at a mean-value point, the higher cutoff and finer grids changed none by over 4%. In narrower gaps the spin reaches further, and the errors are larger: for Se⁺ in Si, in PBEsol, 512 sites on a mesh changed the nearest Si's coupling by about 20%, and a weaker one by over a factor of two. Each PAW file was tested on a few small radicals or free ions, against all-electron X2C in PySCF in the same functional, with the coupling's operator by our own code. Each isotope below has VASP's error in a for the worst test with s-like spin, and for the worst with pure p or d spin, whose a comes from polarisation alone, where there was such a test. Those errors are percentages of the all-electron HSE06 value, and a positive one lies on the side away from zero. With p or d spin, much of r²SCAN's and PBEsol's difference from HSE06 in a is this error in the core's treatment, so b and the atoms' spins compare the functionals more fairly. The field gradients weren't tested in that way. Quadrupole couplings of B, Zn, Ga, Ge and In may be somewhat off. Searching 61 defects again, with three times the random moves, found a lower state at 7 of their 183 stable charges (4%).", "definitions": "Couplings are for H = S·A·I, with the state's whole spin S, and include the sign of the isotope's magnetic moment. The isotropic part a is the contact term. The axial part b is half of the dipolar principal value of largest size, so an axial tensor has a + 2b along its axis and a − b across it. At g = 2, 28.0 MHz splits a line by 1 mT. Vzz is the electric field gradient's principal value of largest size, and η is |Vxx − Vyy|/|Vzz|. In the methods other than HSE06, b and Vzz are from the principal values whose axes lie nearest to HSE06's. An atom's spin is the net spin, in electrons, of all the space that is nearer to it than to any other atom, so a vacancy's is shared among its neighbours. The parts by angular momentum are those within its PAW sphere, which misses much of a diffuse orbital and can take in some of a neighbour's. Places are in Å from the defect's middle. They and the axes are in the Cartesian frame of the primitive cell below. A small v is a vacancy.", "structure_in_HSE06": {"in_words": "One B lies on a 4-fold site of C, with 3 C at 1.55 to 1.56 Å and 1 S at 1.72 Å. One S lies on a 4-fold site of C, with 3 C at 1.70 to 1.76 Å and 1 B at 1.72 Å. Those two atoms are 1.72 Å apart.", "atoms_as_element_x_y_z_spin": ["B 0.48 -0.48 0.53 0.01", "S -0.48 0.48 -0.53 0.35", "C 1.31 -1.31 -0.48 0.02", "C 1.30 0.55 1.37 0.01", "C -0.55 -1.30 1.37 0.01", "C -1.57 -0.49 -1.41 0.11", "C 0.49 1.57 -1.41 0.11", "C -1.50 1.50 0.47 0.06"]}, "spin_on_all_atoms_by_element": {"HSE06": {"B": 0.01, "C": 0.65, "S": 0.34}, "DD-PBE0": {"B": 0.01, "C": 0.66, "S": 0.34}, "r²SCAN": {"B": 0.0, "C": 0.66, "S": 0.33}, "PBEsol": {"B": 0.01, "C": 0.69, "S": 0.3}}, "isotopes": {"³³S": {"I": "3/2", "γ/2π_MHz/T": 3.272, "Q_barn": -0.0678, "natural_abundance_percent": 0.76, "tests_on_radicals": {"with s-like spin": {"all_electron_a_in_HSE06_MHz": 230, "VASP's_error_percent": {"HSE06": 1, "r²SCAN": -3, "PBEsol": 3}}, "with pure p spin": {"all_electron_a_in_HSE06_MHz": 34.3, "VASP's_error_percent": {"HSE06": -1, "r²SCAN": -18, "PBEsol": 18}}, "VASP's_error_in_b_in_HSE06_percent": 0}}, "¹¹B": {"I": "3/2", "γ/2π_MHz/T": 13.663, "Q_barn": 0.04059, "natural_abundance_percent": 80.1, "tests_on_radicals": {"with s-like spin": {"all_electron_a_in_HSE06_MHz": 375, "VASP's_error_percent": {"HSE06": 1, "r²SCAN": 2, "PBEsol": 4}}, "with pure p spin": {"all_electron_a_in_HSE06_MHz": -22.0, "VASP's_error_percent": {"HSE06": 99, "r²SCAN": -81, "PBEsol": 5}}, "VASP's_error_in_b_in_HSE06_percent": 2}}, "¹³C": {"I": "1/2", "γ/2π_MHz/T": 10.708, "natural_abundance_percent": 1.07, "tests_on_radicals": {"with s-like spin": {"all_electron_a_in_HSE06_MHz": 288, "VASP's_error_percent": {"HSE06": 1, "r²SCAN": 9, "PBEsol": 5}}, "with pure p spin": {"all_electron_a_in_HSE06_MHz": 83.2, "VASP's_error_percent": {"HSE06": 5, "r²SCAN": 40, "PBEsol": 19}}, "VASP's_error_in_b_in_HSE06_percent": 3}}}, "about_the_shells": "No symmetry was imposed on the runs. The approximate point group has those of the crystal's operations that keep the nearby atoms within 0.07 Å (0.2 Å in a flexible network, if its bonds match), and the main spins and their couplings within 15%, in HSE06 or on a mesh if one was run. Spins and tensors are averaged over it, since the supercell and its k-point often have less symmetry than the defect. Where they split like nuclei by more than that, the group found is too low. A shell is the nuclei of one element that lie about as far from the defect's middle and whose principal values match within about 5% of the largest, by symmetry or by chance. Its values are their mean, and its place, neighbours and axis are those of one of them. Only the defect's own atoms, those with the most spin and the most strongly coupled are given, and none that lies nearly as close to the defect's image in the next cell. The values are for one frozen structure, whose spin can be gathered on fewer atoms than ESR finds. A real centre that hops or tunnels between like distortions shows their average, and one on another of the host's sites may differ.", "approximate_point_group": "Cs", "shells": [{"nucleus": "³³S", "count": 1, "role": "the defect's own and the one with the most spin in HSE06", "place_Å": "-0.48 0.48 -0.53", "neighbours": "3 C at 1.70 to 1.76 Å and 1 B at 1.72 Å", "spin_on_each_atom": {"HSE06": 0.345, "DD-PBE0": 0.337, "r²SCAN": 0.333, "PBEsol": 0.296}, "spin_in_its_sphere_in_HSE06": {"s": 0.018, "p": 0.142, "d": 0.118}, "isotropic_a_MHz": {"HSE06": 80.1, "DD-PBE0": 74.8, "r²SCAN": 76.5, "PBEsol": 68.6}, "axial_b_MHz": {"HSE06": 28.3, "DD-PBE0": 27.5, "r²SCAN": 27.9, "PBEsol": 23.6}, "principal_values_in_HSE06_MHz": [137, 53.6, 50.0], "axis_of_b_in_HSE06": "-0.32 0.32 0.89", "quadrupole_coupling_eQVzz/h_MHz": {"HSE06": 16.9, "DD-PBE0": 16.6, "r²SCAN": 15.7, "PBEsol": 15.7}, "η_in_HSE06": 0.96}, {"nucleus": "¹¹B", "count": 1, "role": "the defect's own", "place_Å": "0.48 -0.48 0.53", "from_the_nearest_atom_with_the_most_spin_Å": 1.72, "neighbours": "3 C at 1.55 to 1.56 Å and 1 S at 1.72 Å", "spin_on_each_atom": {"HSE06": 0.006, "DD-PBE0": 0.006, "r²SCAN": 0.002, "PBEsol": 0.009}, "spin_in_its_sphere_in_HSE06": {"s": -0.002, "p": -0.009}, "isotropic_a_MHz": {"HSE06": -6.71, "DD-PBE0": -6.19, "r²SCAN": -8.91, "PBEsol": -3.95}, "core's_part_of_a_in_HSE06_MHz": 1.35, "axial_b_MHz": {"HSE06": 0.87, "DD-PBE0": 0.86, "r²SCAN": 0.67, "PBEsol": 0.84}, "principal_values_in_HSE06_MHz": [-8.09, -7.08, -4.96], "axis_of_b_in_HSE06": "0.16 -0.16 0.97", "quadrupole_coupling_eQVzz/h_MHz": {"HSE06": 1.98, "DD-PBE0": 1.96, "r²SCAN": 1.97, "PBEsol": 1.91}, "η_in_HSE06": 0.07}, {"nucleus": "¹³C", "count": 2, "place_Å": "-1.57 -0.49 -1.41", "from_the_nearest_atom_with_the_most_spin_Å": 1.7, "neighbours": "3 C at 1.50 to 1.55 Å and 1 S at 1.70 Å", "spin_on_each_atom": {"HSE06": 0.106, "DD-PBE0": 0.103, "r²SCAN": 0.095, "PBEsol": 0.092}, "spin_in_its_sphere_in_HSE06": {"s": 0.015, "p": 0.048}, "isotropic_a_MHz": {"HSE06": 110, "DD-PBE0": 106, "r²SCAN": 106, "PBEsol": 95.1}, "core's_part_of_a_in_HSE06_MHz": -8.66, "axial_b_MHz": {"HSE06": 10.3, "DD-PBE0": 10.0, "r²SCAN": 9.33, "PBEsol": 8.71}, "principal_values_in_HSE06_MHz": [131, 101, 99.2], "axis_of_b_in_HSE06": "0.66 0.52 0.54"}, {"nucleus": "¹³C", "count": 1, "place_Å": "-1.50 1.50 0.47", "from_the_nearest_atom_with_the_most_spin_Å": 1.76, "neighbours": "3 C at 1.51 to 1.54 Å and 1 S at 1.76 Å", "spin_on_each_atom": {"HSE06": 0.061, "DD-PBE0": 0.06, "r²SCAN": 0.064, "PBEsol": 0.053}, "spin_in_its_sphere_in_HSE06": {"s": 0.015, "p": 0.032}, "isotropic_a_MHz": {"HSE06": 115, "DD-PBE0": 114, "r²SCAN": 126, "PBEsol": 108}, "core's_part_of_a_in_HSE06_MHz": -4.63, "axial_b_MHz": {"HSE06": 6.4, "DD-PBE0": 6.29, "r²SCAN": 6.61, "PBEsol": 5.29}, "principal_values_in_HSE06_MHz": [128, 109, 109], "axis_of_b_in_HSE06": "0.59 -0.59 -0.56"}, {"nucleus": "¹³C", "count": 2, "place_Å": "-0.55 -1.29 -2.25", "from_the_nearest_atom_with_the_most_spin_Å": 2.47, "neighbours": "4 C at 1.53 to 1.56 Å", "spin_on_each_atom": {"HSE06": 0.021, "DD-PBE0": 0.021, "r²SCAN": 0.021, "PBEsol": 0.021}, "spin_in_its_sphere_in_HSE06": {"s": 0.005, "p": 0.001}, "isotropic_a_MHz": {"HSE06": 42.3, "DD-PBE0": 42.9, "r²SCAN": 45.5, "PBEsol": 44.2}, "core's_part_of_a_in_HSE06_MHz": 1.01, "axial_b_MHz": {"HSE06": 0.95, "DD-PBE0": 0.91, "r²SCAN": 0.83, "PBEsol": 0.75}, "principal_values_in_HSE06_MHz": [44.2, 41.7, 40.9], "axis_of_b_in_HSE06": "-0.30 0.83 0.47"}, {"nucleus": "¹³C", "count": 2, "place_Å": "-1.43 -2.17 0.45", "from_the_nearest_atom_with_the_most_spin_Å": 2.98, "neighbours": "4 C at 1.53 to 1.56 Å", "spin_on_each_atom": {"HSE06": 0.007, "DD-PBE0": 0.007, "r²SCAN": 0.008, "PBEsol": 0.008}, "spin_in_its_sphere_in_HSE06": {"s": 0.004, "p": 0.002}, "isotropic_a_MHz": {"HSE06": 27.7, "DD-PBE0": 28.7, "r²SCAN": 30.3, "PBEsol": 32.7}, "core's_part_of_a_in_HSE06_MHz": 0.33, "axial_b_MHz": {"HSE06": 0.8, "DD-PBE0": 0.8, "r²SCAN": 0.83, "PBEsol": 0.74}, "principal_values_in_HSE06_MHz": [29.3, 26.9, 26.9], "axis_of_b_in_HSE06": "0.10 0.85 -0.52"}, {"nucleus": "¹³C", "count": 2, "place_Å": "-3.23 -2.18 -1.34", "from_the_nearest_atom_with_the_most_spin_Å": 3.92, "neighbours": "4 C at 1.52 to 1.55 Å", "spin_on_each_atom": {"HSE06": 0.016, "DD-PBE0": 0.016, "r²SCAN": 0.016, "PBEsol": 0.016}, "spin_in_its_sphere_in_HSE06": {"s": 0.003, "p": 0.006}, "isotropic_a_MHz": {"HSE06": 25.3, "DD-PBE0": 25.2, "r²SCAN": 25.7, "PBEsol": 25.6}, "core's_part_of_a_in_HSE06_MHz": -0.71, "axial_b_MHz": {"HSE06": 1.47, "DD-PBE0": 1.44, "r²SCAN": 1.45, "PBEsol": 1.27}, "principal_values_in_HSE06_MHz": [28.2, 24.0, 23.7], "axis_of_b_in_HSE06": "0.56 0.45 0.70"}, {"nucleus": "¹³C", "count": 1, "place_Å": "1.31 -1.31 -0.48", "from_the_nearest_atom_with_the_most_spin_Å": 2.53, "neighbours": "3 C at 1.52 to 1.54 Å and 1 B at 1.55 Å", "spin_on_each_atom": {"HSE06": 0.024, "DD-PBE0": 0.024, "r²SCAN": 0.024, "PBEsol": 0.023}, "spin_in_its_sphere_in_HSE06": {"s": 0.003, "p": 0.007}, "isotropic_a_MHz": {"HSE06": 21.5, "DD-PBE0": 20.9, "r²SCAN": 22.8, "PBEsol": 18.3}, "core's_part_of_a_in_HSE06_MHz": -0.93, "axial_b_MHz": {"HSE06": 1.49, "DD-PBE0": 1.46, "r²SCAN": 1.52, "PBEsol": 1.29}, "principal_values_in_HSE06_MHz": [24.5, 20.2, 19.9], "axis_of_b_in_HSE06": "-0.53 0.53 0.65"}], "agreement_between_methods": {"about": "Each is against HSE06. The overlap is 1 − Σ|s − s′|/Σ(|s| + |s′|) over all atoms, and is 1 where their spins are the same. The counts and the mean are over the shells above that have a principal value of 5 MHz or more in HSE06, and the mean is of the changes' sizes, in the principal value whose axis lies nearest to that of HSE06's largest.", "DD-PBE0": {"overlap_of_the_atoms'_spins": 0.98, "shells_with_the_same_sign_of_a": "8 of 8", "same_strongest_shell": true, "mean_change_in_the_largest_principal_value_percent": 3}, "r²SCAN": {"overlap_of_the_atoms'_spins": 0.96, "shells_with_the_same_sign_of_a": "8 of 8", "same_strongest_shell": false, "mean_change_in_the_largest_principal_value_percent": 8}, "PBEsol": {"overlap_of_the_atoms'_spins": 0.91, "shells_with_the_same_sign_of_a": "8 of 8", "same_strongest_shell": false, "mean_change_in_the_largest_principal_value_percent": 13}}, "host_crystal": {"space_group": "Fd-3m", "primitive_cell_Å": ["0.0000 1.7799 -1.7799", "-1.7799 -1.7799 0.0000", "0.0000 1.7799 1.7799"], "supercell_matrix": [[-3, 0, 3], [-3, 0, -3], [-3, -6, -3]], "nearest_image_Å": 10.7}, "run_times": ["a rough start in PBEsol or PBEsol+U, an HSE06 relaxation, and the couplings in HSE06 and then in the three other methods, in VASP (216 atoms): 3,582 s on 16 vCPUs (AMD EPYC)."]}